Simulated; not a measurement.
{"formula": "AgMnIrO6", "space_group": "P-31c", "property": "orbital make-up of the electronic states", "method": {"name": "r²SCAN, with Löwdin's projections of the states", "program": "our DFT code", "known_error": "In our tests on 61 crystals, our DFT code and VASP agreed within 0.05 eV on a centre and 1 point on a share nine times in ten, but another choice of orbitals often changes a share by 10 to 60% of itself, and typically moves a centre by 0.1 eV, or by 0.3 for an early metal's d and 0.7 for a metal's p."}, "notes": ["Our DFT code projects the states on free atoms' orbitals, made orthogonal by Löwdin's method, and our own script averages over energy, so counts and shares are approximate.", "A shell's centre is the mean energy of the middle 80% of its filled states, over all its element's atoms, and its marks are the means around their 10% and 90% points. Its count includes its share of the bonds, so a formally empty shell has one too.", "What a shell has below the lowest energy that is counted, as in the 2s bands of N, O and F, is left out, so its count can be short.", "Energies are from the Fermi level, and states are counted down to −12 eV. A shell may have gaps between its marks, so its centre is a mean and needn't be a level. Weight in a distant band can pull a mark far out, and the centre too.", "Densities of states are of both spins, and are converged to about 5%, except beside narrow peaks and in dips. Those at the Fermi level are averaged over about 0.1 eV, so beside a steep edge they take in its tail.", "The rest of the states lies in shells that aren't named, such as most elements' outer s, or in no orbital, as between the atoms. Most metals' empty p shells aren't projected on, so their neighbours' counts and shares take in part of that weight.", "These states are calculated without spin–orbit coupling, which would split Ir 5d.", "The remaining notes are on the crystal's structure and ground state.", "Without a U, r²SCAN can turn an insulating oxide or halide with moments into a metal.", "The magnetic orders were compared without spin–orbit coupling, which is strong on Ir, and can change which is lowest.", "r²SCAN can give a metal moments that are too large, or that the real one lacks, and can choose the wrong order."], "caution": "The crystal's structure or ground state is in some doubt; see the notes after the results.", "values": {"filled_shells": {"Ag 4d": {"electrons_per_atom": 9.5, "centre_eV": -2.79, "lower_mark_eV": -5.0, "upper_mark_eV": -0.9}, "Mn 3d": {"electrons_per_atom": 4.8, "centre_eV": -3.76, "lower_mark_eV": -6.7, "upper_mark_eV": -1.1}, "Ir 5d": {"electrons_per_atom": 6.1, "centre_eV": -5.29, "lower_mark_eV": -7.3, "upper_mark_eV": -0.8}, "O 2p": {"electrons_per_atom": 4.8, "centre_eV": -3.93, "lower_mark_eV": -7.0, "upper_mark_eV": -1.1}}, "states_at_the_fermi_level_per_eV_per_atom": 0.26, "mean_states_per_eV_per_atom_in_ranges_from_the_fermi_level": {"−1.5 to 0 eV": 0.59, "−0.3 to 0 eV": 0.4, "0 to 0.3 eV": 0.31, "0 to 1.5 eV": 0.3}, "shares_at_the_fermi_level_percent": {"O 2p": 47, "Ir 5d": 22, "Ag 4d": 20, "Mn 3d": 6, "the rest": 4}, "states_at_the_fermi_level_per_eV_per_atom_of_its_element": {"Ag 4d": 0.48, "Mn 3d": 0.14, "Ir 5d": 0.53, "O 2p": 0.19}}, "structure": {"cell": {"a": 5.036, "c": 9.296}, "sites": [["Ag", "2b", 0, 0, 0], ["Mn", "2c", "1/3", "2/3", 0.25], ["Ir", "2d", "2/3", "1/3", 0.25], ["O", "12i", 0.0045, 0.3756, 0.1381]], "relaxed_in": "r²SCAN", "starting_structure": "a calculated one from the Alexandria database"}, "ground_state": {"method": "r²SCAN", "program": "our DFT code", "energy_above_hull_meV_per_atom": 50, "magnetic_order": "ferrimagnetic", "kind_of_order_is_decided_in_this_method": false}, "notes_on_the_results": {"notes": ["Within 1.5 eV of the Fermi level the density of states, per eV and atom and averaged over about 0.1 eV, is highest (0.77) at −1.35 eV. Within 1.5 eV of the Fermi level it is lowest (0.000) at the upper end of that range.", "The remaining notes are on the crystal's structure and ground state.", "The magnetic order is undecided, since the lowest states are too close to rank with confidence.", "The Ir ions lie on a symmetry axis and, by a rough count from the net moment, may have their d level partly filled. Uniform strains that split it led to no clearly lower state, but no run started from a Jahn–Teller distortion that alternates from ion to ion. So r²SCAN could have missed a gap that needs such a distortion, or an order of the orbitals or charges."]}, "run_times": {"this_property": ["Our DFT code, r²SCAN single point with density of states (18 atoms, 256 k-points, 1,575-point k-mesh for the density of states, spin-polarised): 54 s on 16 vCPUs (AMD EPYC)."]}}